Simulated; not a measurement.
{"formula": "In4AsP3", "space_group": "P-43m", "property": "piezoelectric response", "method": {"name": "r²SCAN+rVV10, from the Berry phases and stresses of strained cells, the Born charges and the vibrations at Γ, at 0 K, with the response to a field in r²SCAN", "program": "dft", "known_error": "In our tests of r²SCAN on three crystals like wurtzite, d₃₃ was 2 to 20% from the measured one, and a soft crystal's coefficients, or those whose electrons' and atoms' parts largely cancel, can be much further off."}, "notes": ["The coefficients are the independent ones of one domain, in Voigt's notation, with x along a and y in the plane of a and b. e is for a held strain, and d for a free crystal."], "caution": "Some of these results are doubtful; see the notes after them.", "values": {"largest_longitudinal_e_C_per_m2": 0.01, "largest_longitudinal_d_pC_per_N": 0.1, "largest_shear_d_pC_per_N": 0.2, "size_of_hydrostatic_d_pC_per_N": 0.0, "largest_longitudinal_g_mV_m_per_N": 0.9, "largest_thickness_coupling_k2_percent": 0.0, "largest_shear_thickness_coupling_k2_percent": 0.0, "largest_clamped_film_e31f_C_per_m2": 0.01, "largest_harvesting_figure_GPa": 0.0, "e_C_per_m2": {"e14": -0.01}, "d_pC_per_N": {"d14": -0.2}, "elastic_constants_GPa": {"C11": 95.8, "C12": 54.2, "C44": 43.6}}, "structure": {"cell": {"a": 5.934}, "sites": [["In", "4e", 0.2539, 0.2539, 0.2539], ["As", "1a", 0, 0, 0], ["P", "3c", 0, 0.5, 0.5]], "relaxed_in": "r²SCAN+rVV10", "starting_structure": "an ordered model of a disordered alloy, made by putting other elements into a structure from the Materials Project or the Crystallography Open Database and relaxing it with the learned potential PET-OMat"}, "ground_state": {"method": "r²SCAN+rVV10", "program": "dft", "energy_above_hull_meV_per_atom": 4, "magnetic_order": "none"}, "notes_on_the_results": {"notes": ["The longitudinal e is largest in size along [111], at −0.01 C/m². Of that, +0.91 comes from the electrons with the atoms held, and −0.92 from the atoms' shifts, to which the vibration at 301 cm⁻¹ (82% P and 17% In, by kinetic energy) gives −0.65.", "A plate's most nearly longitudinal thickness vibration has a coupling k² of under 0.1%, however the plate is cut. A shear thickness vibration's k² is under 0.1% in any cut.", "In a film that its substrate holds in the plane, the transverse coefficient e₃₁,f, which is the charge on its faces for a stretch in the plane, is up to 0.01 C/m² in size, with the film's normal along [001]. The harvesting figure e₃₁,f²/ε is under 0.1 GPa.", "In size, the largest longitudinal d is 0.1 pC/N, along [111]. The largest voltage coefficient g of a plate with electrodes on its faces, which is d over the free crystal's permittivity, both along its normal, is 0.9 mV m/N, along [111]. The largest shear coefficient of any cut is 0.2 pC/N in size, with the field along [001], and the shear in the plane normal to the field. The crystal isn't polar, so an equal pressure on all sides gives no polarisation.", "No total e here reaches 0.1 C/m², and two programs' values can differ by 0.02 C/m², so e and the figures that follow from it are rough.", "The remaining notes are on the crystal's structure and ground state.", "At its size, the gap in r²SCAN+rVV10 is typically 20 to 40% too narrow, by our tests, and can be under half the real one."]}, "run_times": {"this_property": ["r²SCAN+rVV10 finite-difference Γ-point phonons with their ground state (8 atoms, 108 k-points): 24 s on 16 vCPUs (AMD EPYC).", "r²SCAN DFPT permittivity and Born charges with their ground state (8 atoms, 108 k-points, 108-point k-mesh for the density and further k-points of its own for the field's response): 52 s on 4 vCPUs (AMD EPYC).", "r²SCAN+rVV10 single point with Berry-phase polarisation (8 atoms, 8×8×8 k-mesh): 44 s on 4 vCPUs (AMD EPYC).", "r²SCAN+rVV10 single point with Berry-phase polarisation, 2 runs (8 atoms, 8×8×8 k-mesh): 27 to 29 s each on 16 vCPUs (AMD EPYC).", "Together these used 28 vCPU-minutes."]}}